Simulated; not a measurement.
{"material": "amorphous In₄₉Sn₃₉Si₁₂ oxide", "family": "amorphous oxide semiconductors", "design": {"base": "In", "second": "Si", "second_percent": 12, "third": "Sn", "third_percent": 39, "fourth": null, "fourth_percent": 0}, "nominal_atomic_percent": {"In": 17.79, "O": 63.7, "Si": 4.36, "Sn": 14.16}, "method": "One cell of this glass, which learned potentials quenched from the melt and DFT then relaxed. One cell's values scatter about the glass's. Springs kept the hot anions from pairing. So fast a quench leaves more disorder than a real glass has, and the composition may really crystallise or unmix. VASP then calculated the cells in r²SCAN+rVV10 at one k-point, without spin. A cell counts as relaxed if no force is over 0.15 eV/Å. A learned potential proposes how the ions follow a strain or a field, and directions in which it slides are pinned. That can leave one cell's modulus a fifth too high. The moduli are Voigt's averages, an upper bound. Neighbours are counted within 1.32 times the cation's usual distance to its three nearest anions, and their means are over the cations. The mean bond length averages each kind of bond's median. The formation energy is from the elements' crystals and molecules, whose runs had their own cutoff and k-meshes, with no correction. The electrons' responses are plain r²SCAN's. The spectrum is of independent electrons on a finer mesh, with the empty bands raised by HSE06's shift. Tauc's line is fitted where α is 30,000 to 200,000 per cm, and no gap is given where it ends well below the cells' lowest transitions. The index is at 633 nm, from ε∞ in a finite field, with that spectrum's dispersion.", "check_against_measurements": {"summary": "Against measurements on dense films and bulk glasses of oxides and oxynitrides, this method's mean error, and its root-mean-square error in a change, were: density 1% low and 5% (45 cases); Young's modulus 18% low and 21% (29 cases); index 1% high and 3% (34 cases); dielectric constant κ 3% low and 37% (76 cases); Tauc gap 13% low and 23% (31 cases, and 1 with no value). Over amorphous materials of all sorts, they were 1% high and 2% for 50 bond lengths, and 1% high and 13% for 53 coordination numbers. No formation energy or thermal conductivity was compared.", "properties": {"density": {"bar": "met", "least_change_taken_as_resolved": "12%"}, "Young's modulus": {"bar": "missed, with an error in a change of 21% (23% among films), against a bar of 11% and 64% for predicting no change", "least_change_taken_as_resolved": "26%"}, "refractive index": {"bar": "missed, with an error in a change of 4.1% among films, against a bar of 3.5% and 19% for predicting no change", "least_change_taken_as_resolved": "7%"}, "dielectric constant κ": {"bar": "missed, with an error in a change of 37% (45% among films), against a bar of 15% and 90% for predicting no change", "least_change_taken_as_resolved": "57%"}, "mean bond length": {"bar": "missed, with an error in a change of 2.7% among films, against a bar of 2% and 22% for predicting no change", "least_change_taken_as_resolved": "4%"}, "mean coordination number": {"bar": "missed, with an error in a change of 13% (15% among films), against a bar of 10% and 69% for predicting no change", "least_change_taken_as_resolved": "17%"}}}, "atoms_in_the_cell": {"In": 18, "O": 63, "Si": 4, "Sn": 14}, "density_g_per_cm3": 6.388, "youngs_modulus_gpa": 130.459, "mean_coordination": 5.5, "mean_bond_length_angstrom": 2.069, "formation_energy_ev_per_atom": -1.929, "bulk_modulus_gpa": 120.076, "shear_modulus_gpa": 49.457, "failures": [], "structure_from_the_learned_potential": {"cubic_cell_side_angstrom": 10.812, "positions_angstrom": {"In": [[3.096, 3.173, 4.455], [8.419, 10.592, 5.434], [9.161, 2.691, 2.847], [1.066, 0.667, 2.374], [4.256, 7.888, 4.467], [1.501, 5.692, 5.247], [7.972, 8.054, 9.582], [9.553, 5.852, 3.424], [6.696, 7.861, 1.881], [2.706, 8.218, 7.527], [4.489, 0.027, 0.341], [2.917, 4.646, 9.583], [0.098, 2.458, 5.441], [1.353, 7.277, 2.013], [10.673, 3.315, 8.861], [10.162, 0.185, 8.34], [5.669, 2.446, 9.241], [4.827, 5.628, 7.13]], "O": [[1.713, 3.769, 5.917], [5.36, 0.527, 2.377], [1.878, 2.674, 9.325], [3.916, 0.953, 9.186], [0.233, 8.675, 0.936], [1.792, 1.323, 4.285], [4.012, 10.011, 4.151], [8.127, 5.906, 4.986], [9.95, 0.403, 1.495], [4.488, 3.567, 2.776], [6.936, 5.905, 7.623], [5.065, 4.212, 5.506], [1.258, 0.147, 9.314], [2.194, 4.368, 0.77], [0.933, 8.304, 8.721], [9.399, 4.844, 7.901], [8.951, 7.69, 7.732], [2.452, 4.888, 3.514], [4.28, 1.669, 5.201], [9.55, 6.641, 10.121], [7.755, 1.992, 1.407], [0.187, 5.528, 1.872], [9.39, 1.318, 4.412], [5.086, 8.802, 0.881], [8.758, 7.479, 2.345], [2.442, 10.594, 1.042], [7.131, 9.494, 6.796], [6.095, 1.274, 7.471], [4.447, 5.614, 0.192], [8.263, 4.61, 2.057], [3.703, 6.619, 8.602], [7.781, 9.727, 1.309], [4.995, 2.281, 0.379], [9.037, 9.815, 9.679], [7.057, 6.689, 0.133], [2.432, 7.451, 0.211], [10.31, 2.032, 7.309], [3.499, 9.243, 9.468], [7.464, 4.038, 9.47], [2.208, 1.16, 7.132], [4.509, 3.947, 8.389], [1.947, 9.195, 5.732], [0.454, 7.103, 3.954], [7.411, 3.44, 6.788], [3.239, 6.733, 5.965], [9.278, 1.657, 9.609], [5.965, 8.366, 8.989], [10.214, 10.204, 6.456], [0.15, 9.758, 3.518], [4.196, 9.699, 6.84], [1.085, 5.149, 8.697], [0.454, 2.756, 2.064], [10.084, 4.004, 4.256], [6.156, 8.936, 3.628], [0.385, 6.975, 6.47], [10.263, 4.015, 0.016], [5.657, 6.106, 2.825], [6.389, 0.316, 9.913], [6.543, 0.503, 4.703], [6.891, 3.112, 3.921], [5.809, 6.906, 5.537], [3.294, 7.245, 2.756], [8.835, 8.561, 4.887]], "Si": [[2.378, 1.252, 8.735], [0.634, 4.124, 1.189], [7.807, 4.539, 7.899], [5.55, 10.431, 3.718]], "Sn": [[5.687, 10.175, 8.099], [3.785, 5.344, 2.049], [6.086, 2.328, 5.763], [8.325, 0.494, 0.082], [10.586, 6.611, 8.371], [5.953, 2.443, 2.092], [8.466, 5.178, 0.156], [0.057, 8.668, 5.293], [6.441, 5.124, 4.329], [2.965, 0.136, 5.64], [4.417, 7.56, 10.282], [9.571, 9.302, 2.132], [7.638, 7.531, 6.243], [1.656, 9.251, 10.414]]}}, "structure_relaxed_by_dft": {"cubic_cell_side_angstrom": 10.802, "positions_angstrom": {"In": [[3.093, 3.164, 4.439], [8.413, 10.589, 5.434], [9.151, 2.691, 2.856], [1.061, 0.66, 2.372], [4.237, 7.894, 4.476], [1.487, 5.672, 5.252], [7.96, 8.048, 9.572], [9.542, 5.845, 3.424], [6.688, 7.855, 1.881], [2.686, 8.199, 7.515], [4.487, 0.026, 0.348], [2.915, 4.641, 9.571], [0.113, 2.442, 5.436], [1.354, 7.271, 2.023], [10.657, 3.311, 8.851], [10.159, 0.183, 8.334], [5.681, 2.45, 9.228], [4.814, 5.619, 7.12]], "O": [[1.727, 3.753, 5.923], [5.363, 0.542, 2.368], [1.882, 2.678, 9.307], [3.921, 0.944, 9.174], [0.229, 8.661, 0.933], [1.79, 1.316, 4.281], [4.014, 10.012, 4.139], [8.121, 5.905, 4.989], [9.948, 0.401, 1.482], [4.487, 3.56, 2.771], [6.92, 5.91, 7.621], [5.061, 4.21, 5.496], [1.257, 0.154, 9.325], [2.19, 4.365, 0.768], [0.922, 8.305, 8.725], [9.388, 4.849, 7.898], [8.94, 7.681, 7.72], [2.44, 4.886, 3.507], [4.275, 1.67, 5.214], [9.536, 6.635, 10.118], [7.757, 1.992, 1.402], [0.177, 5.528, 1.869], [9.392, 1.306, 4.401], [5.079, 8.795, 0.878], [8.748, 7.467, 2.341], [2.446, 10.588, 1.042], [7.115, 9.491, 6.784], [6.097, 1.277, 7.459], [4.446, 5.602, 0.191], [8.234, 4.601, 2.062], [3.692, 6.603, 8.594], [7.767, 9.725, 1.318], [4.998, 2.3, 0.372], [9.034, 9.801, 9.671], [7.036, 6.68, 0.132], [2.437, 7.439, 0.218], [10.29, 2.029, 7.296], [3.493, 9.228, 9.452], [7.446, 4.04, 9.464], [2.195, 1.135, 7.127], [4.505, 3.934, 8.374], [1.952, 9.187, 5.71], [0.451, 7.09, 3.96], [7.4, 3.445, 6.78], [3.23, 6.718, 5.959], [9.266, 1.662, 9.603], [5.954, 8.35, 8.969], [10.214, 10.192, 6.448], [0.161, 9.738, 3.508], [4.19, 9.683, 6.826], [1.081, 5.148, 8.699], [0.453, 2.751, 2.07], [10.091, 4.007, 4.266], [6.159, 8.928, 3.628], [0.407, 6.985, 6.481], [10.243, 4.006, 0.019], [5.658, 6.083, 2.805], [6.386, 0.306, 9.907], [6.544, 0.514, 4.692], [6.896, 3.109, 3.92], [5.8, 6.909, 5.523], [3.298, 7.243, 2.761], [8.824, 8.559, 4.877]], "Si": [[2.379, 1.248, 8.731], [0.63, 4.12, 1.189], [7.795, 4.545, 7.893], [5.555, 10.427, 3.706]], "Sn": [[5.671, 10.169, 8.094], [3.779, 5.339, 2.048], [6.082, 2.328, 5.752], [8.321, 0.493, 0.08], [10.575, 6.608, 8.369], [5.961, 2.456, 2.079], [8.449, 5.174, 0.161], [0.059, 8.659, 5.285], [6.436, 5.123, 4.323], [2.967, 0.135, 5.63], [4.421, 7.544, 10.267], [9.559, 9.293, 2.127], [7.623, 7.534, 6.235], [1.657, 9.242, 10.41]]}}, "run_times": ["melt and quench on the learned potential PET-MAD-S 1.6 (with VASP's single points, to correct its pressure), 6 runs (99 to 102 atoms): 2,420 to 5,437 s each on 16 vCPUs (AMD EPYC, Intel Xeon).", "r²SCAN+rVV10 relaxation in VASP, 6 runs (99 to 102 atoms): 325 to 4,240 s each on 16 vCPUs (AMD EPYC, Intel Xeon).", "r²SCAN response to a field in VASP, 4 runs (99 to 102 atoms): 1,175 to 3,319 s each on 16 vCPUs (AMD EPYC, Intel Xeon).", "r²SCAN+rVV10 force constants in VASP, 4 runs (99 to 102 atoms): 823 to 1,438 s each on 16 vCPUs (AMD EPYC).", "r²SCAN+rVV10 elastic constants in VASP, 6 runs (99 to 102 atoms): 1,312 to 2,299 s each on 16 vCPUs (AMD EPYC).", "HSE06 levels in VASP, 4 runs (99 to 102 atoms): 170 to 348 s each on 16 vCPUs (AMD EPYC, Intel Xeon).", "r²SCAN optical spectrum in VASP, 4 runs (99 to 102 atoms): 971 to 1,992 s each on 16 vCPUs (AMD EPYC, Intel Xeon)."]}